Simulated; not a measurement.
{"series": "Cl on N's site in different crystals, at a charge of 0, as a scatterer of heat", "what_changes": "the host, in order of its own conductivity", "about": "These values are gathered from the members' own records, and the series may have further members that aren't given here. A pair of members is compared in the methods that have both. The methods disagree on it if two put it in opposite orders, each by more than any stated margin, and it's otherwise too close to tell if one is within that margin. Signs are counted likewise. A percentage is null where the mean size is within the margin. Agreement between methods doesn't show that they're right.", "quantities": [{"quantity": "the thermal resistivity that 1e20 defects per cm³ add at 300 K, in m K/kW", "methods_and_checks": ["Each value is from VASP's force constants in that method, our T-matrix for one defect, and phono3py's Boltzmann equation, with our own sum over the three lowest branches. HSE06 and PBEsol take part of their force constants from r²SCAN, so the three aren't independent. Scattering by free carriers is left out, and for dopants that give them the measured added resistivity is typically four times r²SCAN's. For other impurities r²SCAN's is typically off by a factor of 1.6, either way. Both missed our pass mark of 1.5. Defects nearly always lower the conductivity, so the tally of signs says little here."], "members": [{"member": "AlN", "note": "In r²SCAN the guest has moved 0.7 Å off the site of the N that it replaces, so it isn't a plain substitution.", "r²SCAN": 7.87, "HSE06": 8.49, "PBEsol": 9.14}, {"member": "cubic BN", "r²SCAN": 1.8, "HSE06": 1.64, "PBEsol": 1.85}], "agreement": {"all methods": {"on_each_member's_sign": {"agree": 2, "disagree": 0}, "on_each_pair's_order": {"agree": 1, "disagree": 0}}, "HSE06 against r²SCAN": {"on_each_member's_sign": {"agree": 2, "disagree": 0}, "on_each_pair's_order": {"agree": 1, "disagree": 0}, "mean_difference": 0.23, "mean_absolute_difference_as_percent_of_the_mean_size": 8.1, "mean_absolute_difference_in_changes_between_members_as_percent_of_their_mean_size": 12.9}, "PBEsol against r²SCAN": {"on_each_member's_sign": {"agree": 2, "disagree": 0}, "on_each_pair's_order": {"agree": 1, "disagree": 0}, "mean_difference": 0.66, "mean_absolute_difference_as_percent_of_the_mean_size": 13.7, "mean_absolute_difference_in_changes_between_members_as_percent_of_their_mean_size": 20.1}}}, {"quantity": "the fall in the conductivity, as a mean over directions, at 300 K with 1e20 defects per cm³, in per cent", "methods_and_checks": ["Each value is from VASP's force constants in that method, our T-matrix for one defect, and phono3py's Boltzmann equation, with our own sum over the three lowest branches. HSE06 and PBEsol take part of their force constants from r²SCAN, so the three aren't independent. Scattering by free carriers is left out, and for dopants that give them the measured added resistivity is typically four times r²SCAN's. For other impurities r²SCAN's is typically off by a factor of 1.6, either way. Both missed our pass mark of 1.5. Defects nearly always lower the conductivity, so the tally of signs says little here."], "members": [{"member": "AlN", "note": "In r²SCAN the guest has moved 0.7 Å off the site of the N that it replaces, so it isn't a plain substitution.", "r²SCAN": 72.7, "HSE06": 73.9, "PBEsol": 73.8}, {"member": "cubic BN", "r²SCAN": 58.7, "HSE06": 59.0, "PBEsol": 61.0}], "agreement": {"margin": 1.0, "all methods": {"on_each_member's_sign": {"agree": 2, "disagree": 0}, "on_each_pair's_order": {"agree": 1, "disagree": 0}}, "HSE06 against r²SCAN": {"on_each_member's_sign": {"agree": 2, "disagree": 0}, "on_each_pair's_order": {"agree": 1, "disagree": 0}, "mean_difference": 0.75, "mean_absolute_difference_as_percent_of_the_mean_size": 1.1, "mean_absolute_difference_in_changes_between_members_as_percent_of_their_mean_size": 6.4}, "PBEsol against r²SCAN": {"on_each_member's_sign": {"agree": 2, "disagree": 0}, "on_each_pair's_order": {"agree": 1, "disagree": 0}, "mean_difference": 1.7, "mean_absolute_difference_as_percent_of_the_mean_size": 2.6, "mean_absolute_difference_in_changes_between_members_as_percent_of_their_mean_size": 8.6}}}, {"quantity": "the guest's mean stiffness against being moved alone, as a change in per cent from that of the atom that it replaces", "methods_and_checks": ["Each value is from VASP's force constants in that method, our T-matrix for one defect, and phono3py's Boltzmann equation, with our own sum over the three lowest branches. HSE06 and PBEsol take part of their force constants from r²SCAN, so the three aren't independent. Scattering by free carriers is left out, and for dopants that give them the measured added resistivity is typically four times r²SCAN's. For other impurities r²SCAN's is typically off by a factor of 1.6, either way. Both missed our pass mark of 1.5."], "members": [{"member": "AlN", "note": "In r²SCAN the guest has moved 0.7 Å off the site of the N that it replaces, so it isn't a plain substitution.", "r²SCAN": -39.0, "HSE06": -39.0, "PBEsol": -40.0}, {"member": "cubic BN", "r²SCAN": -26.0, "HSE06": -27.0, "PBEsol": -28.0}], "agreement": {"margin": 2.0, "all methods": {"on_each_member's_sign": {"agree": 2, "disagree": 0}, "on_each_pair's_order": {"agree": 1, "disagree": 0}}, "HSE06 against r²SCAN": {"on_each_member's_sign": {"agree": 2, "disagree": 0}, "on_each_pair's_order": {"agree": 1, "disagree": 0}, "mean_difference": -0.5, "mean_absolute_difference_as_percent_of_the_mean_size": 1.5, "mean_absolute_difference_in_changes_between_members_as_percent_of_their_mean_size": 7.7}, "PBEsol against r²SCAN": {"on_each_member's_sign": {"agree": 2, "disagree": 0}, "on_each_pair's_order": {"agree": 1, "disagree": 0}, "mean_difference": -1.5, "mean_absolute_difference_as_percent_of_the_mean_size": 4.6, "mean_absolute_difference_in_changes_between_members_as_percent_of_their_mean_size": 7.7}}}]}